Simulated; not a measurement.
{"formula": "NaCa2PuO6", "space_group": "P2_1/c", "property": "electric field gradients and quadrupole couplings", "method": {"name": "r²SCAN+U (U = 1 eV on Pu)", "program": "dft", "known_error": "In our tests on 74 crystals, none a known magnet or with a U, 83 quadrupole couplings lay typically 10% from the measured ones, but small ones can be far off, and in four salts with nearly degenerate d orbitals Fe's Mössbauer splittings were mostly 1.6 to 3 times too large."}, "notes": ["The gradients are for atoms at rest. Vzz is the tensor's principal value of largest size. A coupling is the size of eQVzz/h, for the isotope's tabulated quadrupole moment Q (Stone, IAEA, INDC(NDS)-0833, 2021). A site's number counts its element's sites in the structure's order.", "Spin–orbit coupling is left out, which can move the gradients at and beside Pu. In our tests it moved some heavy elements' by next to nothing, and Bi's in Bi₂Se₃ by over half.", "The gradients are those of the magnetic state, whose order, uneven filling of the orbitals or slight distortion can give a site a gradient or an asymmetry that the structure's symmetry forbids. Where it makes a site's atoms differ, the largest is given. An NQR line leaves out the hyperfine field of that order, which would split it.", "The remaining notes are on the crystal's structure and ground state.", "With spin–orbit coupling a gap in r²SCAN+U is usually too narrow, so it needn't be nearer the real one than the gap without.", "r²SCAN+U can choose the wrong magnetic order, or give one to a crystal that really has none."], "caution": "Some of these results are doubtful; see the notes after them.", "structure": {"cell": {"a": 5.632, "b": 5.889, "c": 9.784, "beta": 123.06}, "sites": [["Na", "2a", 0, 0, 0], ["Ca", "4e", 0.2127, 0.059, 0.7371], ["Pu", "2d", 0.5, 0, 0.5], ["O", "4e", 0.1656, 0.1801, 0.4508], ["O", "4e", 0.2385, 0.7288, 0.4101], ["O", "4e", 0.4134, 0.075, 0.2783]], "relaxed_in": "r²SCAN+U (U = 1 eV on Pu)", "starting_structure": "a calculated one from the Alexandria database"}, "values": {"sites": {"Na": {"Vzz_1e21_V_per_m2": -0.91, "asymmetry": 0.87, "Vzz_axis": "towards a neighbouring O", "isotope": "23Na", "quadrupole_coupling_size_MHz": 2.3, "highest_NQR_line_MHz": 1.29}, "Ca": {"Vzz_1e21_V_per_m2": 3.11, "asymmetry": 0.72, "isotope": "43Ca", "quadrupole_coupling_size_MHz": 3.07, "highest_NQR_line_MHz": 0.622}, "Pu": {"Vzz_1e21_V_per_m2": null}, "O1": {"Vzz_1e21_V_per_m2": 4.4, "asymmetry": 0.45, "isotope": "17O", "quadrupole_coupling_size_MHz": 2.72, "highest_NQR_line_MHz": 0.788}, "O2": {"Vzz_1e21_V_per_m2": 4.77, "asymmetry": 0.32, "isotope": "17O", "quadrupole_coupling_size_MHz": 2.95, "highest_NQR_line_MHz": 0.869}, "O3": {"Vzz_1e21_V_per_m2": 5.0, "asymmetry": 0.12, "isotope": "17O", "quadrupole_coupling_size_MHz": 3.09, "highest_NQR_line_MHz": 0.926}}}, "ground_state": {"method": "r²SCAN+U", "program": "dft", "energy_above_hull_meV_per_atom": 0, "magnetic_order": "ferromagnetic", "kind_of_order_is_decided_in_this_method": false}, "notes_on_the_results": {"notes": ["In 10²¹ V/m², Vzz comes out as +17.4 (asymmetry 0.96) at Pu. That isn't given as a value, since the f shell may be partly filled, and this calculation can't be relied on for which of its orbitals are filled.", "Where the asymmetry is near 1, Vzz's sign and axis say little.", "The remaining notes are on the crystal's structure and ground state.", "The ground state's moments on plutonium are the spins alone, without the orbital moments that spin–orbit coupling brings. The real moments on plutonium, and their order, may be quite different, or they may vanish.", "The magnetic order is undecided, since the lowest states are too close to rank with confidence.", "The gap depends on the order: in r²SCAN+U and on the same k-points, another state, with opposed spins and no net moment, has a gap that is 0.08 eV wider.", "The electrons with a U may settle in several states, and this is the lowest that a search found in this cell."]}, "run_times": {"this_property": ["r²SCAN+U single point with electric field gradients (20 atoms, 160 k-points, spin-polarised): 36 s on 16 vCPUs (Intel Xeon)."]}}